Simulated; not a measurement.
{"formula": "FePtGaO6", "space_group": "P-31c", "property": "band gap and magnetic moments under pressure", "method": {"name": "r²SCAN+U (U = 2.5 eV on Fe), from cells of slightly less and more volume with the shape and atoms relaxed, at 0 K", "program": "dft", "known_error": "In our tests of r²SCAN on nine mostly stiff crystals without moments, the gap's dE/d ln V was on average 1.0 eV from the measured one and its dE/dP 7 meV per GPa, though a soft crystal's error per GPa can be many times that, and those tests say nothing of a magnet's slopes."}, "notes": ["The remaining notes are on the crystal's structure and ground state.", "With spin–orbit coupling a gap in r²SCAN+U is usually too narrow, so it needn't be nearer the real one than the gap without.", "The magnetic orders were compared without spin–orbit coupling, which is strong on Pt, and can change which is lowest.", "r²SCAN+U can choose the wrong magnetic order, or give one to a crystal that really has none."], "caution": "Some of these results are doubtful; see the notes after them.", "values": {"gap_slope_with_pressure_meV_per_GPa": -2.5, "gap_slope_with_log_volume_eV": 0.45, "least_direct_gap_slope_with_log_volume_eV": 1.2, "log_moment_slope_with_log_volume": 0.52, "hydrostatic_bulk_modulus_GPa": 178}, "structure": {"cell": {"a": 5.024, "c": 8.572}, "sites": [["Fe", "2b", 0, 0, 0], ["Pt", "2c", "1/3", "2/3", 0.25], ["Ga", "2d", "2/3", "1/3", 0.25], ["O", "12i", 0.0009, 0.3424, 0.1281]], "relaxed_in": "r²SCAN+U (U = 2.5 eV on Fe)", "starting_structure": "a calculated one from the Alexandria database"}, "ground_state": {"method": "r²SCAN+U", "program": "dft", "energy_above_hull_meV_per_atom": 143, "band_gap_eV": 0.1, "band_gap_with_spin_orbit_eV": 0.0, "magnetic_order": "antiferromagnetic", "kind_of_order_is_decided_in_this_method": false}, "notes_on_the_results": {"notes": ["With 1% less and more volume (steps of 0.01 in ln V), and the shape and atoms relaxed, in the same magnetic order, the pressure changes by +1.82 and −1.74 GPa, which is a bulk modulus of 178 GPa. Each 1% of volume changes a by 0.22% and c by 0.56%.", "The r²SCAN+U gap changes by −4 meV when squeezed and by +5 meV when stretched, so dE/d ln V is 0.45 eV and dE/dP is −2.5 meV per GPa.", "The least direct gap changes by −12 meV when squeezed and by +12 meV when stretched, so its dE/d ln V is 1.20 eV and its dE/dP is −6.8 meV per GPa.", "The integral of the spin density's size, which is 0.66 μB per atom, changes by −0.53% when squeezed and by +0.51% when stretched, so d ln m/d ln V is 0.52.", "A slope of under 1 eV in the volume is within the method's error, so even its sign is unsure.", "Spin–orbit coupling closes the gap in r²SCAN+U, so these values, which leave it out, may be far off.", "The remaining notes are on the crystal's structure and ground state.", "In its magnetic order, a distortion shifts atoms by up to 0.06 Å, which is averaged out in the structure that is given.", "The crystal has moments on Pt, which has no U, and in our tests on such compounds so narrow a gap in r²SCAN+U was typically a seventh of HSE06's."]}, "run_times": {"this_property": ["r²SCAN+U relaxation in a fixed cell, 5 runs (18 atoms, 320 k-points, spin-polarised): from 36 s (1 step) to 77 s (5 steps) on 16 vCPUs (AMD EPYC), summing to 4.6 min.", "r²SCAN+U single point with band energies, 3 runs (18 atoms, 320 k-points, bands at 121 k-points, spin-polarised): 45 to 62 s each on 16 vCPUs (AMD EPYC), summing to 2.7 min.", "Together these used 2.0 vCPU-hours."]}}